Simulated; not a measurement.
{"formula": "CaPb3Br8", "space_group": "R-3m", "property": "orbital make-up of the electronic states", "method": {"name": "r²SCAN+rVV10, with Löwdin's projections of the states", "program": "our DFT code", "known_error": "In our tests on 61 crystals, our DFT code and VASP agreed within 0.05 eV on a centre and 1 point on a share nine times in ten, but another choice of orbitals often changes a share by 10 to 60% of itself, and typically moves a centre by 0.1 eV, or by 0.3 for an early metal's d and 0.7 for a metal's p."}, "notes": ["Our DFT code projects the states on free atoms' orbitals, made orthogonal by Löwdin's method, and our own script averages over energy, so counts and shares are approximate.", "A shell's centre is the mean energy of the middle 80% of its filled states, over all its element's atoms, and its marks are the means around their 10% and 90% points. Its count includes its share of the bonds, so a formally empty shell has one too.", "Energies are from the valence-band top, and states are counted down to −17 eV. A shell may have gaps between its marks, so its centre is a mean and needn't be a level. Weight in a distant band can pull a mark far out, and the centre too.", "The shares of the highest filled and the lowest empty state are means over any states that are degenerate with them. Those within 0.3 eV can differ, since a flatter band nearby can outweigh that state.", "The rest of the states lies in shells that aren't named, such as most elements' outer s, or in no orbital, as between the atoms. Most metals' empty p shells aren't projected on, so their neighbours' counts and shares take in part of that weight.", "The empty d shell of Ca is projected on for the shares, and not for the counts.", "The d shell of Ca is wide enough to take in part of the neighbours' states, so its weight in the filled states can be too high.", "These states are calculated without spin–orbit coupling, which would split Br 4p and Pb 6p.", "The remaining notes are on the crystal's structure and ground state.", "Without spin–orbit coupling, the gap in r²SCAN+rVV10 of a halide of Tl or Pb is typically about 10% too narrow.", "With spin–orbit coupling a gap in r²SCAN+rVV10 is usually too narrow, so it needn't be nearer the real one than the gap without."], "values": {"filled_shells": {"Pb 6s": {"electrons_per_atom": 2.0, "centre_eV": -6.33, "lower_mark_eV": -7.5, "upper_mark_eV": -0.3}, "Pb 6p": {"electrons_per_atom": 1.4, "centre_eV": null, "lower_mark_eV": null, "upper_mark_eV": -1.7}, "Br 4p": {"electrons_per_atom": 5.5, "centre_eV": -1.65, "lower_mark_eV": -2.9, "upper_mark_eV": -0.5}}, "shares_within_0.3_eV_of_the_valence_band_top_percent": {"Br 4p": 82, "Pb 6s": 17, "Pb 6p": 1, "the rest": 1}, "shares_within_0.3_eV_of_the_conduction_band_bottom_percent": {"Pb 6p": 82, "Br 4p": 4, "the rest": 14}, "shares_of_the_highest_filled_state_percent": {"Br 4p": 82, "Pb 6s": 18}, "shares_of_the_lowest_empty_state_percent": {"Pb 6p": 84, "Br 4p": 1, "the rest": 15}}, "structure": {"cell": {"a": 4.352, "c": 75.454}, "sites": [["Ca", "3a", 0, 0, 0], ["Pb", "3b", 0, 0, 0.5], ["Pb", "6c", 0, 0, 0.4156], ["Br", "6c", 0, 0, 0.0597], ["Br", "6c", 0, 0, 0.1441], ["Br", "6c", 0, 0, 0.2285], ["Br", "6c", 0, 0, 0.3136]], "relaxed_in": "r²SCAN+rVV10", "starting_structure": "a calculated one, made by putting other elements into a structure from the Materials Project or the Crystallography Open Database and relaxing it with the learned potential PET-OMat"}, "ground_state": {"method": "r²SCAN+rVV10", "program": "our DFT code", "energy_above_hull_meV_per_atom": 34, "magnetic_order": "none"}, "notes_on_the_results": {"notes": ["Part of Pb 6p lies far down, among the s bands, which pull its lower mark down to −13.9 eV, and can pull its centre too, which comes out at −3.65 eV, so neither is given as a value."]}, "run_times": {"this_property": ["Our DFT code, r²SCAN+rVV10 single point with density of states, 2 runs (12 atoms, 7×7×7 k-mesh, 15×15×15 k-mesh for the density of states): 34 to 68 s each on 16 vCPUs.", "Of these, the runs added for the analysis of the shells (methods run: r²SCAN+rVV10) used 18 vCPU-minutes.", "Of these, the runs added for the analysis of the band edges (methods run: r²SCAN+rVV10) used 9.1 vCPU-minutes.", "A calculation may also rest on runs that weren't added for it."]}}